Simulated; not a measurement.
{"formula": "SrY2O4", "space_group": "Cmcm", "property": "point defect", "of": {"defect": "Zr on Y's site"}, "method": {"name": "r²SCAN supercell at one k-point, searched from several starting structures in PBEsol, corrected for its size, and set against HSE06's band edges", "program": "VASP 6.6.1, with our DFT code for the band edges and the permittivity, and pydefect 0.10.1 for the correction"}, "notes": ["Charges from +1 to −1 were calculated, in a supercell of 70 atoms whose images lie 10.1 Å apart. There, at one mean-value k-point, away from Γ, VASP relaxed ten defect structures with PBEsol, and then, with r²SCAN, the best at each charge that the defect held. A relaxation stops, often at its first step in the second functional, once it is predicted to gain under 4 meV more in the first or 8 meV in the second, and that gain is counted. One that runs out of steps may have up to 50 meV left. The size correction (after Kumagai and Oba) uses a static permittivity of 16.2 to 19.2 by axis.", "The remaining notes are on the crystal's structure and ground state.", "The gap in r²SCAN is typically 20 to 30% too narrow, by our tests."], "caution": "Some of these results are doubtful; see the notes after them.", "structure": {"cell": {"a": 3.363, "b": 11.15, "c": 11.096}, "sites": [["Sr", "4c", 0, 0.1128, 0.25], ["Y", "8f", 0, 0.3669, 0.0727], ["O", "4a", 0, 0, 0], ["O", "4c", 0, 0.4545, 0.25], ["O", "8f", 0, 0.2645, 0.6087]], "relaxed_in": "r²SCAN", "starting_structure": "a calculated one from the Alexandria database"}, "values": {"host_band_gap_eV": 4.7, "stable_charges": [1, 0], "further_charges_may_be_stable": true, "transition_levels": [{"charges": "+1/0", "above_valence_band_eV": 4.08, "below_conduction_band_eV": 0.62, "kind": "electron localised at the defect"}], "formation_energy_with_fermi_level_at_valence_band_top_eV": {"+1": -3.75, "0": 0.32}, "formation_energy_with_fermi_level_in_mid_gap_eV": -1.4, "growth_for_these_energies": {"favours_the_defect": "most", "chemical_potentials_from_elements_at_0_K_eV": {"Zr": -0.11, "Y": -0.75}, "in_equilibrium_with": ["the phases into which the crystal would decompose, in its place", "elemental Sr", "solid SrO from the Materials Project", "solid Y₂O₃ from the Materials Project", "solid SrZrO₃ from the Materials Project"]}, "unpaired_electrons": {"+1": 0, "0": 1}, "capture_of_a_carrier": {"charge_before": 0, "captures": "hole", "zero_phonon_line_eV": 4.08, "relaxation_energy_eV": 0.93, "mean_phonon_energy_meV": 58, "huang_rhys_factor": 16.0, "classical_barrier_to_nonradiative_capture_eV": 2.67, "emission_peak_if_radiative_eV": 3.15, "emission_width_at_300_K_eV": 0.61}}, "ground_state": {"method": "r²SCAN", "program": "our DFT code", "energy_above_hull_meV_per_atom": 32, "magnetic_order": "none"}, "notes_on_the_results": {"notes": ["Aligned by the mean electrostatic potential, HSE06's valence-band top lies 0.76 eV below r²SCAN's, and its conduction-band bottom 0.26 eV above r²SCAN's, whose gap is 3.68 eV with the supercell's settings. Unless it is said below, a deep level stays put while those edges move, so its depth changes by that edge's shift.", "At the level (+1/0) the electron is localised on a single Zr (one with 6 O neighbours). Its energy is taken from the orbital that it fills, in the distorted cell with that orbital empty, since r²SCAN would spread it out, and moves with the conduction-band bottom from r²SCAN to HSE06. It isn't known whether the defect can turn negative, since no starting structure put a second electron into the first one's distortion.", "At a charge of +1, it has 6 O at 2.05 to 2.26 Å, where Y had 6 O at 2.20 to 2.38 Å. At a charge of 0 the defect has the localised electron. 56% of its orbital is on one Zr, with 9% on one Y nearby. The Zr's 6 bonds to O, of 2.05 to 2.26 Å, change by between −0.02 and +0.12 Å.", "These energies put the crystal 22 meV per atom above its competing phases of other formulas, which is within the functional's error, so it is taken as level with them, which narrows the chemical potentials' range or fixes them.", "At a charge of 0 the defect can capture a hole from the valence-band top, which frees 4.08 eV. The atoms then move, by 1.8 amu^½ Å in mass-weighted distance, and give 0.93 eV to phonons, so the emission peaks at 3.15 eV. Of that relaxation, 0.37 eV is the correction for the cell's size, mostly for the ions' polarisation beyond it. The motion and its forces are only those within the cell. By the forces that set off that motion, the phonons' mean energy is 58 meV, and so the Huang–Rhys factor is 16. That makes the band 0.55 eV wide at half its height in the cold, and 0.61 eV at 300 K. The two states' parabolas cross 2.7 eV up, which is the classical barrier to capture without light. Any error in HSE06's gap passes into these energies. Stiff modes rule the phonons' mean energy, so the Huang–Rhys factor is a lower bound. The hole is taken from its band's edge, though by this method it first traps itself in this crystal, by 0.62 eV, which would lower the zero-phonon line by as much. In our tests in GaN, this method's emission peaks were 0.15 to 0.9 eV too low.", "Where Zr has a partly filled d or f shell, its levels are less sure, since r²SCAN misplaces such a shell. At a charge of −1 the extra electrons spread widely from each of the search's usual starting structures that settled in PBEsol, whose conduction band lies too low. So four distorted starting structures were relaxed again at a k-point where that band lies 0.72 eV higher. None gave a settled structure with those electrons localised in the gap. A DX centre isn't ruled out.", "O₂ is taken as no richer than at 1000 K and 1 bar, and all else is at 0 K. With the Fermi level less than 3.75 eV above the valence-band top its energy is below zero, so it would form until it had pushed the Fermi level back.", "Only the nearest neighbours are listed, so longer bonds may be left out. HSE06 often makes so wide a gap too narrow, by a few tenths of an eV or, in the widest, by over 2 eV, so levels may lie further from one edge or both than is given, and one just inside the true gap may be missed. The edges' error also passes into the formation energies of charged states, and of those with a shallow or localised carrier.", "The remaining notes are on the crystal's structure and ground state.", "The crystal lies 32 meV per atom above another structure of this formula, a measured one (COD 2002282) in space group Pnma."], "on_the_method": {"known_error": "Twenty donors' levels were 0.15 eV from measured ones on average, but the seven deeper than 0.1 eV were 0.4 off and the worst 1.4; formation energies were 0.5 eV off for Schottky and Frenkel pairs, nearly all in halides, and a like calculation of neutral oxygen vacancies was 0.8 eV off."}}, "run_times": {"this_property": ["Our DFT code, r²SCAN single point (14 atoms, 48 k-points): 9 s on 4 vCPUs (AMD EPYC).", "Our DFT code, HSE06 single point with band energies (14 atoms, 24 k-points, bands at 1 k-point): 30 s on 16 vCPUs (AMD EPYC).", "Our DFT code, r²SCAN single point with band energies (14 atoms, 96 k-points, bands at 4 k-points): 13 s on 4 vCPUs (AMD EPYC).", "Our DFT code, r²SCAN DFPT Γ-point phonons, permittivity and Born charges with their ground state (14 atoms, 48 k-points, further k-points of its own for the field's response): 28 s on 16 vCPUs (AMD EPYC).", "pydefect, finite-size charge corrections, 16 runs: 2 to 3 s each on 4 vCPUs, summing to 40 s.", "Its runs, timed or not, include those on the perfect crystal, and any on an element, but not those behind its hull of competing phases."]}}